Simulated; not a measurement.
{"formula": "Ag3Sc3ZrS8", "space_group": "R-3m", "property": "effective masses", "method": {"name": "r²SCAN without spin–orbit coupling or phonons, as the bare bands' conductivity masses, averaged over each edge's carriers at 300 K", "program": "The DFT code and BoltzTraP2 26.3.1", "known_error": "In our tests against HSE06 with spin–orbit coupling, r²SCAN's mean masses were 8% off for the electrons of 12 semiconductors and 13% off for the holes of nine, which were mostly too light."}, "notes": ["A carrier's mass is the harmonic mean over directions.", "The distance to the next band is the least at one k-point, among the states within 0.1 eV of the edge.", "Coordinates of k are in the reciprocal axes of the conventional cell.", "The remaining notes are on the crystal's structure and ground state.", "r²SCAN puts Cu's and Ag's filled d levels too high, so such a compound's gap is typically 0.6 to 1.1 eV too narrow, and can close."], "caution": "Some of these results are doubtful; see the notes after them.", "values": {"electron_mass_mₑ": 1.2, "electron_masses_by_direction_mₑ": {"in the ab plane": 1.0, "along c": 1.9}, "electron_density_of_states_mass_mₑ": 2.0, "effective_density_of_conduction_states_at_300_K_per_cm3": 7e+19, "conduction_bottom_at": "Γ", "distance_to_the_next_conduction_band_eV": 0.0, "hole_mass_mₑ": 0.74, "hole_masses_by_direction_mₑ": {"in the ab plane": 0.8, "along c": 0.64}, "hole_density_of_states_mass_mₑ": 4.1, "effective_density_of_valence_states_at_300_K_per_cm3": 2.1e+20, "valence_top_at": "zone-boundary point k = (0.5, 0, 0.5)", "distance_to_the_next_valence_band_eV": 0.0}, "structure": {"cell": {"a": 7.498, "c": 19.042}, "sites": [["Ag", "9d", 0.5, 0, 0.5], ["Sc", "9e", 0.5, 0, 0], ["Zr", "3a", 0, 0, 0], ["S", "6c", 0, 0, 0.2582], ["S", "18h", 0.1661, 0.8339, 0.0746]], "relaxed_in": "r²SCAN", "starting_structure": "a calculated one from the Alexandria database"}, "ground_state": {"method": "r²SCAN", "program": "dft", "energy_above_hull_meV_per_atom": 42, "magnetic_order": "none"}, "notes_on_the_results": {"notes": ["Two bands meet at the conduction bottom.", "HSE06 puts the valence top at zone-boundary point k = (0, 0, 1.5), so the holes' masses may differ from these."]}, "run_times": {"this_property": ["r²SCAN single point with band energies (15 atoms, 3×3×3 k-mesh, bands at 32 k-points): 14 s on 4 vCPUs (AMD EPYC).", "r²SCAN single point with band energies, 5 runs (15 atoms, 3×3×3 k-mesh): from 14 s (bands at 192 k-points) to 22 s (bands at 320 k-points) on 16 vCPUs (AMD EPYC), summing to 95 s.", "BoltzTraP2, band interpolation and Boltzmann transport (15 atoms, 6 bands, 700 irreducible k-points): 20 s on 4 vCPUs (AMD EPYC).", "Together these used 28 vCPU-minutes."]}}